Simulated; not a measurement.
{"formula": "Fe2Ni9Sb", "space_group": "P4/mmm", "property": "plasma frequency and Fermi velocity", "method": {"name": "r²SCAN", "program": "The DFT code and BoltzTraP2 26.3.1", "known_error": "In our tests on 28 metals, its plasma frequencies missed the measured ones by 13% in the median and were mostly too high, most of all in the magnets Fe and FeSn, at 1.7 and 2.6 times the measured."}, "notes": ["BoltzTraP2 interpolated the bands from 1273 irreducible k-points. The sums over the Fermi surface are at 300 K, without spin–orbit coupling. The plasma frequency is Drude's, unscreened. All electrons are taken to have one mean free path λ, which isn't calculated. Correlations that make electrons heavier are left out.", "These are the figures of the magnetic order that is given, and can change much with that order.", "The remaining notes are on the crystal's structure and ground state.", "r²SCAN puts the magnetic metals Cr, Fe and Co too low in energy beside many of their compounds, so one that has been made can seem unstable, most of all where that element is among its competing phases.", "r²SCAN can give a metal moments that are too large, or that the real one lacks, and can choose the wrong order."], "caution": "The crystal's structure or ground state is in some doubt; see the notes after the results.", "values": {"plasma_frequency_eV": 2.4, "rms_fermi_velocity_1e5_m_per_s": 2.2, "resistivity_times_mean_free_path_1e-16_ohm_m2": 22.8, "lowest_plasma_frequency_eV": 1.1, "highest_plasma_frequency_eV": 2.83, "resistivity_times_mean_free_path_along_best_axis_1e-16_ohm_m2": 17.0, "resistivity_times_mean_free_path_along_worst_axis_1e-16_ohm_m2": 71.5}, "structure": {"cell": {"a": 3.587, "c": 10.686}, "sites": [["Fe", "2g", 0, 0, 0.3405], ["Ni", "1c", 0.5, 0.5, 0], ["Ni", "2e", 0, 0.5, 0.5], ["Ni", "2h", 0.5, 0.5, 0.3387], ["Ni", "4i", 0, 0.5, 0.1803], ["Sb", "1a", 0, 0, 0]], "relaxed_in": "r²SCAN", "starting_structure": "a calculated one from the Alexandria database"}, "ground_state": {"method": "r²SCAN", "program": "dft", "energy_above_hull_meV_per_atom": 27, "magnetic_order": "antiferromagnetic", "kind_of_order_is_decided_in_this_method": false}, "notes_on_the_results": {"notes": ["The plasma frequency is 2.83 eV in the ab plane and 1.10 along c, with a root mean square of 2.40. On their own k-mesh, these sums have 0.52 states per eV and atom at the Fermi level.", "The resistivity times λ is 17.0 × 10⁻¹⁶ Ω m² in the ab plane and 71.5 along c, with a harmonic mean of 22.8.", "The remaining notes are on the crystal's structure and ground state.", "The magnetic order is undecided, since the lowest states are too close to rank with confidence."]}, "run_times": {"this_property": ["r²SCAN single point with band energies, 21 runs (24 atoms, 392 k-points, spin-polarised): from 54 s (bands at 45 k-points) to 2.7 min (bands at 160 k-points) on 16 vCPUs (AMD EPYC), summing to 36 min.", "BoltzTraP2, band interpolation and Boltzmann transport, 5 runs (24 atoms, 36 bands): from 10 s (45 irreducible k-points) to 36 s (1,273 irreducible k-points) on 4 vCPUs (AMD EPYC), summing to 87 s.", "Together these used 9.8 vCPU-hours."]}}